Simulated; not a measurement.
{"formula": "Fr2AgAmBr6", "space_group": "Fm-3m", "property": "Bader charges", "method": {"name": "r²SCAN+rVV10, with Bader's analysis of the density", "program": "our DFT code", "known_error": "In our tests on over 100 crystals, our DFT code's and VASP's mean charges of an element differed by 0.01 e in the median, and by about 0.3 e at most, in perchlorates, where our DFT code's match a calculation with all the electrons."}, "notes": ["A Bader charge is not an oxidation state: in a salt it's usually smaller, and in an alloy it also counts how the atoms share the space.", "Our own script averages the atoms' charges, and gives any maximum of the density on a bond between two like atoms of a non-metal or metalloid to those atoms.", "The values leave out spin–orbit coupling.", "The remaining notes are on the crystal's structure and ground state.", "Nearly all the compounds of Am and Fr from which the hull is built are copies of like elements' compounds, so a missing competing phase is likelier than usual.", "A partly filled 5f shell has several states in r²SCAN, and a calculation can end in one that is up to 0.1 eV per atom above the lowest, with another gap and another ranking of the magnetic orders. In our tests against measurement, r²SCAN bound trivalent americium too weakly, by about 0.8 eV for each Am atom, and tetravalent by 0.4. So it can make americium divalent where it really isn't.", "The ground state's moments on americium are the spins alone, without the orbital moments that spin–orbit coupling brings. In trivalent americium, the usual kind, the orbital moment cancels the spin, so americium may really have no moment.", "r²SCAN puts the filled 5f levels of americium too high and the empty ones too low, so the real gap may be much wider than r²SCAN's, as it was by 1.5 to 2 eV in our tests of three dioxides.", "r²SCAN+rVV10 can choose the wrong magnetic order, or give one to a crystal that really has none."], "caution": "The crystal's structure or ground state is in some doubt; see the notes after the results.", "structure": {"cell": {"a": 11.298}, "sites": [["Fr", "8c", 0.25, 0.25, 0.25], ["Ag", "4a", 0, 0, 0], ["Am", "4b", 0.5, 0.5, 0.5], ["Br", "24e", 0.2485, 0, 0]], "relaxed_in": "r²SCAN+rVV10", "starting_structure": "a guess, made by putting other elements into another crystal's structure, with its cell estimated from like compounds, by learned potentials and a fit to DFT's volumes"}, "values": {"mean_charges_e": {"Fr": 0.87, "Ag": 0.57, "Am": 1.83, "Br": -0.69}, "mean_basin_volumes_Å3": {"Fr": 44.8, "Ag": 19.1, "Am": 20.4, "Br": 38.5}}, "ground_state": {"method": "r²SCAN+rVV10", "program": "our DFT code", "energy_above_hull_meV_per_atom": 0, "magnetic_order": "antiferromagnetic"}, "notes_on_the_results": {"notes": ["The remaining notes are on the crystal's structure and ground state.", "A distortion to a lower symmetry strains the crystal by up to 1.0% and shifts atoms by up to 0.02 Å, which is averaged out in the structure that is given."]}, "run_times": {"this_property": ["Our DFT code, r²SCAN+rVV10 single point with Bader charges (20 atoms, 64 k-points, spin-polarised): 3.3 min on 16 vCPUs (Intel Xeon)."]}}